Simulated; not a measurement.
{"series": "Responses to fields and strains: Al0.75Sc0.25N with n Ga on cation sites, in a cell of 48 formula units, as a film at -3% strain", "what_changes": "the number n", "about": "These values are gathered from the members' own records, and the series may have further members that aren't given here. A pair of members is compared in the methods that have both. The methods disagree on it if two put it in opposite orders, each by more than any stated margin, and it's otherwise too close to tell if one is within that margin. Signs are counted likewise. A percentage is null where the mean size is within the margin. Agreement between methods doesn't show that they're right.", "quantities": [{"quantity": "the wurtzite phase's static permittivity along c", "methods_and_checks": ["DFT, for one domain at 0 K, from structures that the learned potential PET-MAD proposed. Each functional has its own relaxations. Against measurements, the static permittivity of stress-free cells in r²SCAN+rVV10 had errors of −35 to +15% (9 values) in AlN and its alloys."], "members": [{"member": "n = 0 (Al36Sc12N48)", "r²SCAN+rVV10": 10.58, "r²SCAN": 10.62, "PBEsol": 11.24, "LDA": 11.02}, {"member": "n = 4 (Al32Sc12Ga4N48)", "r²SCAN+rVV10": 10.64, "r²SCAN": 10.69, "PBEsol": 11.28, "LDA": 11.04}, {"member": "n = 8 (Al28Sc12Ga8N48)", "r²SCAN+rVV10": 10.7, "r²SCAN": 10.75, "PBEsol": 11.32, "LDA": 11.07}], "agreement": {"margin": 0.05, "all methods": {"on_each_member's_sign": {"agree": 3, "disagree": 0}, "on_each_pair's_order": {"agree": 0, "disagree": 0, "too_close_to_tell": 3}}, "r²SCAN against r²SCAN+rVV10": {"on_each_member's_sign": {"agree": 3, "disagree": 0}, "on_each_pair's_order": {"agree": 3, "disagree": 0}, "mean_difference": 0.0467, "mean_absolute_difference_as_percent_of_the_mean_size": 0.4, "mean_absolute_difference_in_changes_between_members_as_percent_of_their_mean_size": 8.3}, "PBEsol against r²SCAN+rVV10": {"on_each_member's_sign": {"agree": 3, "disagree": 0}, "on_each_pair's_order": {"agree": 1, "disagree": 0, "too_close_to_tell": 2}, "mean_difference": 0.64, "mean_absolute_difference_as_percent_of_the_mean_size": 6.0, "mean_absolute_difference_in_changes_between_members_as_percent_of_their_mean_size": 33.3}, "LDA against r²SCAN+rVV10": {"on_each_member's_sign": {"agree": 3, "disagree": 0}, "on_each_pair's_order": {"agree": 0, "disagree": 0, "too_close_to_tell": 3}, "mean_difference": 0.403, "mean_absolute_difference_as_percent_of_the_mean_size": 3.8, "mean_absolute_difference_in_changes_between_members_as_percent_of_their_mean_size": 58.3}}}, {"quantity": "the wurtzite phase's e33, in C/m²", "methods_and_checks": ["DFT, for one domain at 0 K, from structures that the learned potential PET-MAD proposed. Each functional has its own relaxations. Against measurements, the constants e of stress-free cells in r²SCAN+rVV10 had errors of −13 to +24% (14 values) in AlN and its alloys."], "members": [{"member": "n = 0 (Al36Sc12N48)", "r²SCAN+rVV10": 1.38, "r²SCAN": 1.32, "PBEsol": 1.43, "LDA": 1.53}, {"member": "n = 4 (Al32Sc12Ga4N48)", "r²SCAN+rVV10": 1.29, "r²SCAN": 1.23, "PBEsol": 1.32, "LDA": 1.41}, {"member": "n = 8 (Al28Sc12Ga8N48)", "r²SCAN+rVV10": 1.2, "r²SCAN": 1.14, "PBEsol": 1.22, "LDA": 1.3}], "agreement": {"margin": 0.015, "all methods": {"on_each_member's_sign": {"agree": 3, "disagree": 0}, "on_each_pair's_order": {"agree": 3, "disagree": 0}}, "r²SCAN against r²SCAN+rVV10": {"on_each_member's_sign": {"agree": 3, "disagree": 0}, "on_each_pair's_order": {"agree": 3, "disagree": 0}, "mean_difference": -0.06, "mean_absolute_difference_as_percent_of_the_mean_size": 4.7, "mean_absolute_difference_in_changes_between_members_as_percent_of_their_mean_size": 0.0}, "PBEsol against r²SCAN+rVV10": {"on_each_member's_sign": {"agree": 3, "disagree": 0}, "on_each_pair's_order": {"agree": 3, "disagree": 0}, "mean_difference": 0.0333, "mean_absolute_difference_as_percent_of_the_mean_size": 2.6, "mean_absolute_difference_in_changes_between_members_as_percent_of_their_mean_size": 16.7}, "LDA against r²SCAN+rVV10": {"on_each_member's_sign": {"agree": 3, "disagree": 0}, "on_each_pair's_order": {"agree": 3, "disagree": 0}, "mean_difference": 0.123, "mean_absolute_difference_as_percent_of_the_mean_size": 9.6, "mean_absolute_difference_in_changes_between_members_as_percent_of_their_mean_size": 27.8}}}, {"quantity": "the wurtzite phase's d33 with its plane clamped, in pm/V", "methods_and_checks": ["DFT, for one domain at 0 K, from structures that the learned potential PET-MAD proposed. Each functional has its own relaxations. Against measurements, the constants d of stress-free cells in r²SCAN+rVV10 had errors of −22 to +28% (9 values) in AlN and its alloys."], "members": [{"member": "n = 0 (Al36Sc12N48)", "r²SCAN+rVV10": 4.19, "r²SCAN": 4.01, "PBEsol": 4.68, "LDA": 4.83}, {"member": "n = 4 (Al32Sc12Ga4N48)", "r²SCAN+rVV10": 3.84, "r²SCAN": 3.66, "PBEsol": 4.23, "LDA": 4.33}, {"member": "n = 8 (Al28Sc12Ga8N48)", "r²SCAN+rVV10": 3.55, "r²SCAN": 3.37, "PBEsol": 3.84, "LDA": 3.94}], "agreement": {"margin": 0.05, "all methods": {"on_each_member's_sign": {"agree": 3, "disagree": 0}, "on_each_pair's_order": {"agree": 3, "disagree": 0}}, "r²SCAN against r²SCAN+rVV10": {"on_each_member's_sign": {"agree": 3, "disagree": 0}, "on_each_pair's_order": {"agree": 3, "disagree": 0}, "mean_difference": -0.18, "mean_absolute_difference_as_percent_of_the_mean_size": 4.7, "mean_absolute_difference_in_changes_between_members_as_percent_of_their_mean_size": 0.0}, "PBEsol against r²SCAN+rVV10": {"on_each_member's_sign": {"agree": 3, "disagree": 0}, "on_each_pair's_order": {"agree": 3, "disagree": 0}, "mean_difference": 0.39, "mean_absolute_difference_as_percent_of_the_mean_size": 10.1, "mean_absolute_difference_in_changes_between_members_as_percent_of_their_mean_size": 31.2}, "LDA against r²SCAN+rVV10": {"on_each_member's_sign": {"agree": 3, "disagree": 0}, "on_each_pair's_order": {"agree": 3, "disagree": 0}, "mean_difference": 0.507, "mean_absolute_difference_as_percent_of_the_mean_size": 13.1, "mean_absolute_difference_in_changes_between_members_as_percent_of_their_mean_size": 39.1}}}, {"quantity": "the wurtzite phase's thickness coupling kt², in %", "methods_and_checks": ["DFT, for one domain at 0 K, from structures that the learned potential PET-MAD proposed. Each functional has its own relaxations. Against measurements, the coupling of stress-free cells in r²SCAN+rVV10 had errors of −4 to +94% (7 values) in AlN and its alloys."], "members": [{"member": "n = 0 (Al36Sc12N48)", "r²SCAN+rVV10": 5.8, "r²SCAN": 5.3, "PBEsol": 6.3, "LDA": 7.0}, {"member": "n = 4 (Al32Sc12Ga4N48)", "r²SCAN+rVV10": 5.0, "r²SCAN": 4.5, "PBEsol": 5.3, "LDA": 5.9}, {"member": "n = 8 (Al28Sc12Ga8N48)", "r²SCAN+rVV10": 4.3, "r²SCAN": 3.9, "PBEsol": 4.5, "LDA": 5.0}], "agreement": {"margin": 0.15, "all methods": {"on_each_member's_sign": {"agree": 3, "disagree": 0}, "on_each_pair's_order": {"agree": 3, "disagree": 0}}, "r²SCAN against r²SCAN+rVV10": {"on_each_member's_sign": {"agree": 3, "disagree": 0}, "on_each_pair's_order": {"agree": 3, "disagree": 0}, "mean_difference": -0.467, "mean_absolute_difference_as_percent_of_the_mean_size": 9.3, "mean_absolute_difference_in_changes_between_members_as_percent_of_their_mean_size": 6.7}, "PBEsol against r²SCAN+rVV10": {"on_each_member's_sign": {"agree": 3, "disagree": 0}, "on_each_pair's_order": {"agree": 3, "disagree": 0}, "mean_difference": 0.333, "mean_absolute_difference_as_percent_of_the_mean_size": 6.6, "mean_absolute_difference_in_changes_between_members_as_percent_of_their_mean_size": 20.0}, "LDA against r²SCAN+rVV10": {"on_each_member's_sign": {"agree": 3, "disagree": 0}, "on_each_pair's_order": {"agree": 3, "disagree": 0}, "mean_difference": 0.933, "mean_absolute_difference_as_percent_of_the_mean_size": 18.5, "mean_absolute_difference_in_changes_between_members_as_percent_of_their_mean_size": 33.3}}}, {"quantity": "the wurtzite phase's C33, in GPa", "methods_and_checks": ["DFT, for one domain at 0 K, from structures that the learned potential PET-MAD proposed. Each functional has its own relaxations. Against measurements, the stiffness of stress-free cells in r²SCAN+rVV10 had errors of −16 to +14% (19 values) in AlN and its alloys."], "members": [{"member": "n = 0 (Al36Sc12N48)", "r²SCAN+rVV10": 330.0, "r²SCAN": 331.0, "PBEsol": 306.0, "LDA": 317.0}, {"member": "n = 4 (Al32Sc12Ga4N48)", "r²SCAN+rVV10": 335.0, "r²SCAN": 335.0, "PBEsol": 312.0, "LDA": 325.0}, {"member": "n = 8 (Al28Sc12Ga8N48)", "r²SCAN+rVV10": 338.0, "r²SCAN": 338.0, "PBEsol": 317.0, "LDA": 330.0}], "agreement": {"margin": 1.5, "all methods": {"on_each_member's_sign": {"agree": 3, "disagree": 0}, "on_each_pair's_order": {"agree": 3, "disagree": 0}}, "r²SCAN against r²SCAN+rVV10": {"on_each_member's_sign": {"agree": 3, "disagree": 0}, "on_each_pair's_order": {"agree": 3, "disagree": 0}, "mean_difference": 0.333, "mean_absolute_difference_as_percent_of_the_mean_size": 0.1, "mean_absolute_difference_in_changes_between_members_as_percent_of_their_mean_size": 12.5}, "PBEsol against r²SCAN+rVV10": {"on_each_member's_sign": {"agree": 3, "disagree": 0}, "on_each_pair's_order": {"agree": 3, "disagree": 0}, "mean_difference": -22.7, "mean_absolute_difference_as_percent_of_the_mean_size": 6.8, "mean_absolute_difference_in_changes_between_members_as_percent_of_their_mean_size": 37.5}, "LDA against r²SCAN+rVV10": {"on_each_member's_sign": {"agree": 3, "disagree": 0}, "on_each_pair's_order": {"agree": 3, "disagree": 0}, "mean_difference": -10.3, "mean_absolute_difference_as_percent_of_the_mean_size": 3.1, "mean_absolute_difference_in_changes_between_members_as_percent_of_their_mean_size": 62.5}}}]}